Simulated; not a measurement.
{"formula": "NaMg2NpO6", "space_group": "R3", "property": "refractive index and optical absorption", "method": {"name": "r²SCAN with spin–orbit coupling, by independent particles, with the shift that would give HSE06's gap without the coupling, and without excitons, local fields or phonons", "program": "dft", "known_error": "In our tests it missed 15 measured gaps of compounds of Tl, Pb or Bi by 0.4 eV on average, mostly too low, and eight refractive indices were 4% too high."}, "notes": ["Each transition is smeared by 0.1 eV, which limits how well an onset is placed.", "The remaining notes are on the crystal's structure and ground state.", "Where empty 5f levels set the gap, that in r²SCAN can be far narrower than a hybrid functional's, and we haven't tested it against measurement.", "With spin–orbit coupling a gap in r²SCAN is usually too narrow, so it needn't be nearer the real one than the gap without."], "caution": "Some of these results are doubtful; see the notes after them.", "structure": {"cell": {"a": 5.374, "c": 14.543}, "sites": [["Na", "3a", 0, 0, 0], ["Mg", "3a", 0, 0, 0.2063], ["Mg", "3a", 0, 0, 0.7231], ["Np", "3a", 0, 0, 0.519], ["O", "9b", 0.0048, 0.3428, 0.7854], ["O", "9b", 0.0718, 0.7087, 0.2738]], "relaxed_in": "r²SCAN", "starting_structure": "a calculated one from the Alexandria database"}, "values": {"refractive_index_at_long_wavelengths": 2.01, "electronic_permittivity": 4.04, "refractive_index_at_589_nm": 2.09, "refractive_index_at_589_nm_by_polarisation": {"across c": 2.11, "along c": 2.06}, "birefringence_at_long_wavelengths": 0.034, "birefringence_at_589_nm": 0.049, "abbe_number": 12, "onset_of_direct_absorption_at_1_per_μm_eV": 2.86, "onset_above_band_gap_eV": 0.02, "onset_of_direct_absorption_at_10_per_μm_eV": 4.14, "direct_absorption_at_589_nm_per_μm": 0, "efficiency_of_an_ideal_solar_cell_0.5_μm_thick_by_direct_absorption_percent": 5.9}, "ground_state": {"method": "r²SCAN", "program": "dft", "energy_above_hull_meV_per_atom": 93, "magnetic_order": "none"}, "notes_on_the_results": {"notes": ["Every transition is moved up by 1.71 eV, which without the coupling would make the least direct gap 3.14 eV, as in HSE06. The coupling narrows r²SCAN's least direct gap by 0.28 eV, to 1.15 eV, which the shift makes 2.86 eV. It narrows r²SCAN's band gap by 0.28 eV, and the same change turns the 3.12 eV in HSE06 into 2.84 eV.", "The polarisations' onsets lie close together: their spread, from where one reaches 1 per μm to where all do, is 0.01 eV.", "Up to 10 eV, the mean ε₂, smoothed by 0.1 eV, has 6 peaks, of which the lowest in energy and the most prominent are 0.76 at 3.0 eV, 5.9 at 4.9 eV, 6.3 at 7.4 eV and 4.4 at 8.8 eV.", "Sunlight (AM1.5G) offers 2.8 mA/cm² above the band gap of 2.84 eV, of which a film 500 nm thick on a mirror, with no reflection at its front, absorbs 2.5. With only the radiative loss of a perfect absorber with that gap, a film's efficiency would be 5.9%. That is as uncertain as the absorption near the edge.", "Without the coupling, by the same functional and shift, absorption would reach 1 per μm at 3.14 eV, which is 0.02 eV above its band gap of 3.12 eV; the index at 589 nm would be 2.09; the Abbe number would be 16.6; a film's efficiency would be 3.0%.", "With an empty 5f shell, the real absorption can begin far under HSE06's gap. UO₃'s begins about 1 eV under it (Wei et al., Chem. Sci. 16, 6744, 2025), and uranyl salts absorb from 2.5 eV (Skrodzki et al., Sci. Rep. 8, 11629, 2018), though our HSE06 gives UO₂F₂ a gap of 5.0 eV. The shift exceeds the unshifted direct gap with the coupling, so the strength of the absorption near the edge is uncertain. r²SCAN misplaces the f levels of Np, so the transitions from or to them are unreliable."]}, "run_times": {"this_property": ["r²SCAN single point (10 atoms, 98 k-points): 9 s on 4 vCPUs (Intel Xeon).", "HSE06 single point with band energies (10 atoms, 5×5×5 k-mesh, bands at 4 k-points): 73 s on 16 vCPUs (Intel Xeon).", "r²SCAN+SOC single point with band energies (10 atoms, 98 k-points, with a search for the band edges over many further k-points): 89 s on 16 vCPUs (Intel Xeon).", "r²SCAN+SOC single point with independent-particle optics (10 atoms, 5×5×5 k-mesh, 20×20×20 k-mesh for the optics, 80 empty bands): 24 min on 32 vCPUs (Intel Xeon).", "r²SCAN single point with independent-particle optics (10 atoms, 5×5×5 k-mesh, 20×20×20 k-mesh for the optics, 40 empty bands): 7.2 min on 16 vCPUs (Intel Xeon).", "r²SCAN single point with independent-particle optics (10 atoms, 162 k-points, 40 empty bands, k·p interpolation between the k-points): 6.7 min on 4 vCPUs (Intel Xeon).", "Together these used 16 vCPU-hours."]}}